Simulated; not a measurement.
{"formula": "LaOBr", "space_group": "P4/nmm", "property": "relaxed structure and ground state", "method": {"name": "HSEsol", "program": "dft", "in_general": "The crystal is relaxed with density functional theory in a plane-wave PAW code, using HSEsol, a hybrid of PBEsol with a quarter of exact exchange at short range, with spin. DFT starts from a learned potential's guess (PET-MAD or PET-OMat) where that lies near the starting structure, and from the starting structure too where the guess goes far. A few collinear magnetic orders are tried wherever a moment survives, and the relaxation keeps the starting symmetry unless such an order lowers it. All this is at 0 K, for perfectly ordered crystals, without zero-point energy, spin–orbit coupling, a Hubbard U or long-range dispersion forces. Here r²SCAN relaxes each crystal first and searches its magnetic orders. HSEsol then relaxes it again on a coarser k-mesh, and its energy is corrected to the usual mesh by the change that r²SCAN shows between the two. In HSE06, where we tested it, that leaves an error of about 2 meV per atom in an insulator, and up to 20 in a metal. Where both functionals give a crystal no moments and a gap of over 0.15 eV, and r²SCAN shows that the coarser mesh displaces its structure, that is corrected in the same way.", "caveats": ["HSEsol keeps HSE06's screening length, which HSE06's authors chose partly by its agreement with 13 solids' measured band gaps, and this crystal may have been among them."]}, "values": {"volume_Å3_per_atom": 20.78, "density_g_per_cm3": 6.25, "formation_energy_eV_per_atom": -3.227, "band_gap_eV": 5.08, "least_direct_gap_eV": 5.08, "magnetic_order": "none"}, "structure": {"origin_choice": 2, "cell": {"a": 4.106, "c": 7.395}, "sites": [["La", "2c", 0.25, 0.25, 0.1603], ["O", "2a", 0.75, 0.25, 0], ["Br", "2c", 0.25, 0.25, 0.6376]], "relaxed_in": "HSEsol", "starting_structure": "a measured one from the Crystallography Open Database", "before_relaxation": {"space_group": "P4/nmm", "origin_choice": 2, "cell": {"a": 4.159, "c": 7.392}, "sites": [["La", "2c", 0.25, 0.25, 0.1622], ["O", "2a", 0.75, 0.25, 0], ["Br", "2c", 0.25, 0.25, 0.6349]]}}, "measured": ["Measured at an unlisted temperature: a = 4.159 Å and c = 7.392 Å (Haeuseler and Jung, Materials Research Bulletin 21, 1291, 1986; COD 1530049). The relaxed volume is 2.5% smaller. In the measured cell, the relaxed fractional coordinates put every atom within 0.02 Å of its measured place."], "notes_on_the_results": {"notes": ["Relaxed LaOBr: space group P4/nmm, 6 atoms in the primitive cell, 20.78 Å³ per atom, 6.25 g/cm³", "Neighbours: La has 4 O at 2.37 Å and 5 Br (4 at 3.27 and 1 at 3.53 Å) [1 more Br at 3.87 Å]. O has 4 La at 2.37 Å. Br has 5 La (4 at 3.27 and 1 at 3.53 Å). The shortest La–La distance is 3.75 Å.", "Formation energy: −3.227 eV per atom, from double hcp La (space group P6_3/mmc), O₂ molecules and solid Br₂ (space group Cmce).", "Magnetism: no moments.", "r²SCAN had relaxed the crystal to 21.87 Å³ per atom.", "Band gap (HSEsol): 5.08 eV, direct, at Γ. On this structure r²SCAN's gap is 4.24 eV, and direct."]}, "run_times": {"this_calculation": ["r²SCAN single point, 4 runs (6 atoms): from 4 s (32 k-points) to 9 s (64 k-points, spin-polarised) on 4 vCPUs (AMD EPYC), summing to 25 s.", "r²SCAN relaxation (6 atoms, 64 k-points, 6 steps): 6 s on 4 vCPUs (AMD EPYC).", "HSEsol relaxation (6 atoms, 32 k-points, 8 steps): 42 s on 16 vCPUs (AMD EPYC).", "r²SCAN single point with band energies, 2 runs (6 atoms, 64 k-points): 5 s (bands at 66 k-points) and 5 s (bands at 3 k-points) on 4 vCPUs.", "HSEsol single point (6 atoms, 75 k-points): 12 s on 16 vCPUs (Intel Xeon).", "Together these used 17 vCPU-minutes."]}}